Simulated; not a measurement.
{"material": "amorphous SiO₂/largely crystalline HfO₂ with an oxide layer of Th, at 3.6×10¹⁴ cations/cm²", "family": "thinner and thicker dipole layers between amorphous silica and largely crystalline hafnia", "design": {"dopant": "Th", "codopant": null, "share": 50, "cations": 4}, "added_cations_1e14_per_cm2": {"Th": 3.63}, "method": "Learned potentials made this structure. NEP89 quenched the two films, and PET-MAD relaxed them, and then, with every mass set to 25 u, melted the middle of the stack at 5000 K, held it at 3200 K for 4.5 ps, cooled it to 1400 K in 9 ps and then to 100 K, and relaxed it. r²SCAN at 500 eV (PAW, Γ point, dipole correction) then relaxed it for up to 12 steps, towards 0.12 eV/Å. Atoms tagged 0 stayed where the potentials put them, and those tagged 2 moved as one body. The undoped stacks' and crystalline oxides' values were calculated beforehand in the DFT code, with the same PAW files. A threshold shift is the vacuum step of a blank, which is the same stack with a layer of HfO₂, less this stack's. The blank's layer has as many cations as this one. What HSE06 adds to the blank is taken from a blank with eight. No cell was tested for whether bonds still join the silica to the hafnia.", "check_against_measurements": "At this dose the method failed its check. With La, Al and Y, mean shifts from the blank were 0.165 V off, where predicting no shift gives 0.166, though the three came out in the measured order. From the stack with no layer, which wasn't the check's zero, they were 0.05 V off. The measured values were interpolated or scaled from other doses, and the other elements and quantities are unchecked at this one. No measured shift was compared for Th.", "limits": "There is no silicon channel, gate metal or fixed charge, and the layer was put at the interface by hand. The potentials have no explicit long-range electrostatics. PET-MAD's energies favour large dipoles more than r²SCAN's do, so it probably exaggerates differences between layers. The slab's free faces can set its gap. The melt's height is fixed by an assumed volume for each oxide, which the added thickness mostly repeats.", "note": "This is one small glass. Its step scatters from glass to glass by 0.6 to 1.2 V, depending on the layer, so only the mean of many is a prediction. A state's shares are as the DFT code divides it among the atoms, and another division would give other shares.", "zero_of_the_shifts": "The blank only adds HfO₂ to HfO₂, which should shift nothing, yet its vacuum step lies 0.21 ± 0.05 V from that of the stack with no layer, for an unknown cause. So the zero of these shifts is unsure by about that much, and those from the blank were mostly more negative than the measured ones.", "threshold_shift_of_all_cells_V": {"mean": -0.391, "standard_error": 0.071, "cells": 128, "mean_from_the_stack_with_no_layer": -0.178}, "r2SCAN": {"vacuum_step_hafnia_less_silica_eV": -1.881, "slab_gap_eV": 3.847, "highest_filled_state_shares": {"O": 0.94, "Si": 0.03, "Hf": 0.0, "Th": 0.03}, "lowest_empty_state_shares": {"O": 0.4, "Si": 0.0, "Hf": 0.59, "Th": 0.01}, "threshold_shift_V": 0.964, "largest_force_left_eV_per_angstrom": 0.738, "dopants": {"Th": {"effective_coordination_number": 5.9, "oxygen_bond_angstrom": 2.319, "share_of_its_oxygens_on_Si": 0.5, "share_of_its_oxygens_on_Hf": 0.64}}, "Si_O_Si_bridges": 40, "oxygens_on_one_Si": 16, "O_O_bonds": 0}, "structure_from_the_learned_potentials": {"cell_angstrom": [10.5, 10.5, 28.0], "elements": "O Si O O O O O O Si Si O O O Si O O O Si O O Si O O O Si Si O Si Si Si Si O O O O O O Si Si O Si O Si O O O O O Si Si O O O Si O O O Si O O Si O Si O O Si Si O O O O O Hf O O O Hf O O O O O O O O O Hf O Hf O O O O O O O Hf O O O O O Hf O Hf O O O Hf O Hf Hf Hf O O O Hf O Hf Hf O O O Hf Hf O Hf O Hf O O Hf O O O Hf O Hf Hf Hf O Hf O O Th O O O Th O Th Th O O O O", "tags": "110000110001111101010001101100011000100010010101110001001001010101101000212111222211222212122122111221111212222212121111211221222122111112122111111111111111", "positions_angstrom": [[9.826, 2.823, 12.476], [0.82, 1.047, 9.23], [7.84, 9.416, 5.605], [8.157, 5.403, 7.394], [1.144, 0.239, 5.851], [3.814, 4.537, 5.592], [7.0, 8.965, 10.173], [6.526, 0.958, 9.759], [5.002, 1.686, 6.127], [2.759, 5.348, 6.555], [5.724, 2.92, 5.381], [1.02, 0.354, 16.89], [4.457, 9.688, 9.676], [3.128, 9.17, 13.53], [7.95, 5.561, 13.828], [9.978, 6.1, 12.069], [7.448, 3.324, 8.902], [0.172, 5.656, 10.662], [1.737, 1.59, 7.974], [2.225, 2.546, 15.018], [8.158, 5.497, 5.766], [0.932, 2.723, 5.653], [3.029, 6.828, 5.973], [9.482, 5.083, 9.639], [8.313, 8.922, 11.109], [9.995, 9.21, 8.657], [9.618, 8.631, 10.123], [0.647, 2.953, 11.582], [6.322, 9.556, 6.171], [4.019, 7.942, 6.589], [8.679, 4.283, 8.444], [5.093, 5.739, 10.016], [8.046, 7.738, 12.184], [1.177, 5.092, 6.453], [6.14, 9.698, 7.789], [0.122, 8.522, 5.608], [1.88, 2.246, 12.4], [4.744, 5.787, 8.451], [5.435, 4.437, 5.836], [9.903, 0.354, 8.706], [8.881, 6.671, 13.066], [5.652, 0.36, 5.51], [0.051, 3.935, 6.231], [6.904, 4.483, 11.641], [9.838, 3.474, 7.626], [5.125, 3.182, 10.041], [8.956, 8.503, 7.644], [1.605, 10.431, 10.098], [1.965, 1.432, 13.774], [6.137, 2.362, 9.069], [4.578, 7.365, 8.025], [5.369, 8.294, 5.757], [9.338, 4.465, 5.277], [4.312, 7.177, 15.431], [8.583, 6.984, 5.366], [2.973, 9.179, 6.498], [0.381, 2.248, 10.161], [1.333, 9.26, 6.455], [5.412, 1.902, 7.672], [4.62, 4.46, 12.489], [9.041, 8.372, 6.023], [4.116, 8.584, 14.675], [1.845, 1.586, 6.354], [4.182, 7.531, 17.06], [5.596, 4.886, 7.398], [5.403, 4.451, 11.045], [6.0, 9.954, 9.382], [3.397, 1.702, 5.944], [8.583, 10.267, 11.935], [3.217, 5.222, 8.137], [0.969, 8.95, 8.012], [6.674, 5.241, 5.137], [6.481, 7.762, 22.437], [3.111, 0.309, 13.727], [10.437, 6.023, 22.81], [1.262, 7.865, 17.04], [7.956, 9.872, 17.309], [0.706, 2.488, 18.575], [2.379, 9.519, 22.857], [5.184, 9.511, 22.806], [2.697, 4.264, 21.033], [10.478, 4.275, 20.847], [5.673, 6.379, 15.056], [6.577, 9.771, 18.951], [2.379, 6.014, 22.851], [7.953, 0.765, 21.046], [6.479, 0.762, 22.433], [7.625, 9.516, 22.863], [0.205, 4.523, 18.678], [10.484, 0.766, 20.85], [6.68, 8.29, 16.881], [10.429, 2.527, 22.801], [2.703, 0.764, 21.042], [9.243, 2.541, 15.441], [5.234, 7.756, 20.848], [7.956, 7.769, 21.052], [2.68, 7.729, 18.484], [9.433, 7.325, 14.458], [4.203, 4.162, 17.032], [5.227, 4.261, 20.84], [2.373, 2.518, 22.852], [9.092, 4.181, 17.557], [5.676, 1.172, 18.813], [9.14, 1.184, 17.77], [2.815, 4.373, 15.772], [10.486, 7.78, 20.857], [6.47, 5.995, 18.259], [7.95, 4.27, 21.04], [3.817, 6.013, 21.324], [7.62, 2.516, 22.852], [9.068, 6.019, 21.336], [1.23, 4.268, 22.43], [6.354, 4.344, 13.599], [5.232, 0.758, 20.845], [1.341, 9.205, 19.146], [5.182, 6.007, 22.802], [5.653, 7.942, 18.604], [9.168, 8.064, 17.073], [10.32, 7.744, 18.693], [0.458, 2.195, 16.32], [5.178, 2.514, 22.799], [1.171, 6.805, 10.122], [4.037, 6.158, 19.238], [1.235, 7.769, 22.44], [1.23, 0.768, 22.435], [1.338, 6.203, 18.916], [3.819, 9.515, 21.329], [7.625, 6.012, 22.861], [9.063, 2.519, 21.327], [9.318, 6.066, 19.247], [10.435, 9.527, 22.821], [3.814, 2.515, 21.322], [4.188, 2.472, 19.2], [6.782, 2.46, 13.731], [4.02, 9.176, 19.135], [7.81, 2.757, 16.9], [6.707, 2.915, 18.731], [6.475, 4.263, 22.428], [0.33, 0.452, 18.788], [9.072, 9.519, 21.341], [2.704, 7.767, 21.045], [5.207, 4.454, 18.703], [6.572, 1.0, 16.986], [6.852, 4.156, 15.878], [0.21, 9.0, 15.34], [1.152, 4.227, 16.762], [0.532, 0.873, 14.34], [3.065, 6.17, 15.092], [2.673, 8.523, 10.147], [1.116, 4.43, 11.166], [8.615, 1.294, 13.502], [7.709, 6.29, 16.185], [3.582, 8.67, 12.089], [8.671, 10.174, 15.417], [1.612, 8.674, 13.74], [9.272, 9.539, 19.155]]}, "structure_after_r2SCAN": {"cell_angstrom": [10.5, 10.5, 28.0], "elements": "O Si O O O O O O Si Si O O O Si O O O Si O O Si O O O Si Si O Si Si Si Si O O O O O O Si Si O Si O Si O O O O O Si Si O O O Si O O O Si O O Si O Si O O Si Si O O O O O Hf O O O Hf O O O O O O O O O Hf O Hf O O O O O O O Hf O O O O O Hf O Hf O O O Hf O Hf Hf Hf O O O Hf O Hf Hf O O O Hf Hf O Hf O Hf O O Hf O O O Hf O Hf Hf Hf O Hf O O Th O O O Th O Th Th O O O O", "tags": "110000110001111101010001101100011000100010010101110001001001010101101000212111222211222212122122111221111212222212121111211221222122111112122111111111111111", "positions_angstrom": [[10.056, 3.162, 12.362], [0.795, 1.07, 9.209], [7.84, 9.416, 5.605], [8.157, 5.403, 7.394], [1.144, 0.239, 5.851], [3.814, 4.537, 5.592], [6.872, 9.006, 10.234], [6.572, 0.992, 9.752], [5.002, 1.686, 6.127], [2.759, 5.348, 6.555], [5.724, 2.92, 5.381], [0.986, 0.609, 16.375], [4.379, 9.935, 9.497], [3.434, 9.434, 13.187], [8.131, 5.556, 13.781], [10.107, 6.117, 11.946], [7.448, 3.324, 8.902], [0.212, 5.774, 10.47], [1.737, 1.59, 7.974], [2.411, 2.81, 14.508], [8.158, 5.497, 5.766], [0.932, 2.723, 5.653], [3.029, 6.828, 5.973], [9.451, 5.144, 9.603], [8.25, 8.947, 11.087], [9.995, 9.21, 8.657], [9.539, 8.65, 10.101], [0.766, 3.146, 11.304], [6.322, 9.556, 6.171], [4.019, 7.942, 6.589], [8.679, 4.283, 8.444], [5.055, 5.713, 10.032], [8.06, 7.693, 12.091], [1.177, 5.092, 6.453], [6.14, 9.698, 7.789], [0.122, 8.522, 5.608], [2.084, 2.412, 11.92], [4.744, 5.787, 8.451], [5.435, 4.437, 5.836], [9.903, 0.354, 8.706], [8.984, 6.671, 12.924], [5.652, 0.36, 5.51], [0.051, 3.935, 6.231], [6.86, 4.505, 11.689], [9.838, 3.474, 7.626], [5.131, 3.163, 10.096], [8.956, 8.503, 7.644], [1.554, 10.476, 10.123], [2.194, 1.645, 13.31], [6.125, 2.382, 9.064], [4.578, 7.365, 8.025], [5.369, 8.294, 5.757], [9.338, 4.465, 5.277], [4.516, 7.468, 14.987], [8.583, 6.984, 5.366], [2.973, 9.179, 6.498], [0.239, 2.311, 10.033], [1.333, 9.26, 6.455], [5.412, 1.902, 7.672], [4.587, 4.503, 12.567], [9.041, 8.372, 6.023], [4.442, 8.957, 14.365], [1.845, 1.586, 6.354], [4.313, 7.787, 16.598], [5.596, 4.886, 7.398], [5.356, 4.446, 11.095], [5.968, 10.021, 9.356], [3.397, 1.702, 5.944], [8.61, 10.294, 11.898], [3.217, 5.222, 8.137], [0.969, 8.95, 8.012], [6.674, 5.241, 5.137], [6.462, 8.06, 21.854], [3.395, 0.582, 13.309], [10.418, 6.322, 22.227], [1.386, 8.187, 16.483], [7.981, 10.149, 16.828], [0.737, 2.792, 17.925], [2.36, 9.818, 22.274], [5.165, 9.81, 22.223], [2.678, 4.563, 20.45], [10.459, 4.574, 20.264], [5.832, 6.585, 14.642], [6.612, 10.055, 18.476], [2.36, 6.312, 22.268], [7.934, 1.064, 20.463], [6.46, 1.061, 21.85], [7.606, 9.814, 22.28], [0.218, 4.822, 18.048], [10.465, 1.065, 20.267], [6.817, 8.47, 16.482], [10.41, 2.825, 22.218], [2.684, 1.063, 20.459], [9.441, 2.762, 15.053], [5.215, 8.055, 20.265], [7.937, 8.068, 20.469], [2.745, 8.012, 17.936], [9.623, 7.412, 14.21], [4.115, 4.511, 16.4], [5.208, 4.56, 20.257], [2.354, 2.817, 22.269], [9.064, 4.446, 17.012], [5.566, 1.367, 18.208], [8.998, 1.461, 17.431], [2.834, 4.773, 15.079], [10.467, 8.079, 20.274], [6.531, 6.323, 18.018], [7.931, 4.569, 20.457], [3.798, 6.312, 20.74], [7.601, 2.814, 22.269], [9.049, 6.318, 20.753], [1.211, 4.566, 21.847], [6.361, 4.643, 13.71], [5.214, 1.056, 20.262], [1.364, 9.529, 18.613], [5.163, 6.306, 22.219], [5.698, 8.228, 18.163], [9.304, 8.46, 16.542], [10.416, 8.079, 18.152], [0.701, 2.5, 15.754], [5.159, 2.813, 22.216], [1.116, 6.978, 9.915], [4.02, 6.417, 18.676], [1.216, 8.068, 21.857], [1.211, 1.067, 21.852], [1.343, 6.495, 18.35], [3.8, 9.813, 20.746], [7.606, 6.311, 22.278], [9.044, 2.818, 20.744], [9.305, 6.412, 18.584], [10.416, 9.826, 22.238], [3.795, 2.814, 20.739], [4.142, 2.774, 18.605], [7.063, 2.81, 14.126], [4.04, 9.526, 18.576], [7.759, 2.872, 16.273], [6.671, 3.057, 18.18], [6.456, 4.562, 21.845], [0.295, 0.768, 18.241], [9.053, 9.818, 20.758], [2.685, 8.066, 20.462], [5.28, 4.674, 18.013], [6.524, 1.156, 16.428], [6.618, 4.559, 15.983], [0.295, 9.278, 14.799], [1.174, 4.591, 16.111], [0.741, 1.099, 13.841], [3.218, 6.594, 14.535], [2.744, 8.618, 10.062], [1.269, 4.578, 10.788], [8.718, 1.581, 13.161], [7.933, 6.486, 16.123], [3.96, 8.771, 11.838], [8.78, 10.562, 14.949], [1.891, 8.981, 13.333], [9.283, 9.805, 18.635]]}, "run_times": ["melt and quench of 2 cells with the learned potential PET-MAD, 64 runs (156 atoms): 2,173 to 4,870 s each on 4 vCPUs (AMD EPYC, Intel Xeon).", "r²SCAN relaxation, 128 runs (156 atoms): 116 to 802 s each on 16 vCPUs (AMD EPYC, Intel Xeon).", "HSE06 single point, 4 runs (156 atoms): 356 to 681 s each on 16 vCPUs (AMD EPYC, Intel Xeon)."]}